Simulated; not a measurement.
{"material": "amorphous SiO₂/largely crystalline HfO₂ with an oxide layer of 75% Ti and 25% Mo", "family": "dipole layers between amorphous silica and largely crystalline hafnia", "design": {"dopant": "Ti", "codopant": "Mo", "share": 25}, "added_cations_1e14_per_cm2": {"Mo": 1.81, "Ti": 5.44}, "method": "Learned potentials made this structure. NEP89 quenched the two films, and PET-MAD relaxed them, and then, with every mass set to 25 u, melted the middle of the stack at 5000 K, held it at 3200 K for 4.5 ps, cooled it to 1400 K in 9 ps and then to 100 K, and relaxed it. r²SCAN at 500 eV (PAW, Γ point, dipole correction) then relaxed it for up to 12 steps, towards 0.12 eV/Å. Atoms tagged 0 stayed where the potentials put them, and those tagged 2 moved as one body. The undoped stacks' and crystalline oxides' values were calculated beforehand in the DFT code, with the same PAW files. A threshold shift is the vacuum step of a blank, which is the same stack with a layer of HfO₂, less this stack's.", "check_against_measurements": "This method missed its check: for six elements, differences between mean shifts were 0.32 V off, where 0.25 was allowed and predicting no change gives 0.44. That supports a large change's direction, and not its size. The other quantities are unchecked. No measured shift was compared for Mo. Measured with Ti alone, in other stacks: about +0.25 V for 1 nm of its oxide (Maeng et al., Applied Physics Letters 96, 082905, 2010).", "limits": "There is no silicon channel, gate metal or fixed charge, and the layer was put at the interface by hand. The potentials have no explicit long-range electrostatics. PET-MAD's energies favour large dipoles more than r²SCAN's do, so it probably exaggerates differences between layers. The slab's free faces can set its gap. The melt's height is fixed by an assumed volume for each oxide, which the added thickness mostly repeats.", "note": "This is one small glass. Its step scatters from glass to glass by 0.6 to 1.2 V, depending on the layer, so only the mean of many is a prediction. A state's shares are as the DFT code divides it among the atoms, and another division would give other shares.", "zero_of_the_shifts": "The blank only adds HfO₂ to HfO₂, which should shift nothing, yet its vacuum step lies 0.26 ± 0.05 V from that of the stack with no layer, for an unknown cause. So the zero of these shifts is unsure by about that much, and those from the blank were mostly more negative than the measured ones. This layer's mean shift is negative from the blank and positive from the stack with no layer, so the calculation doesn't show which way it moves a threshold.", "threshold_shift_of_all_cells_V": {"mean": -0.128, "standard_error": 0.061, "cells": 125, "mean_from_the_stack_with_no_layer": 0.131}, "r2SCAN": {"vacuum_step_hafnia_less_silica_eV": -1.735, "slab_gap_eV": 3.131, "highest_filled_state_shares": {"Si": 0.0, "O": 0.96, "Hf": 0.03, "Ti": 0.01, "Mo": 0.01}, "lowest_empty_state_shares": {"Si": 0.0, "O": 0.36, "Hf": 0.06, "Ti": 0.03, "Mo": 0.55}, "threshold_shift_V": 0.226, "largest_force_left_eV_per_angstrom": 0.082, "dopants": {"Mo": {"effective_coordination_number": 4.21, "oxygen_bond_angstrom": 1.82, "share_of_its_oxygens_on_Si": 0.2, "share_of_its_oxygens_on_Hf": 0.4}, "Ti": {"effective_coordination_number": 4.38, "oxygen_bond_angstrom": 1.876, "share_of_its_oxygens_on_Si": 0.19, "share_of_its_oxygens_on_Hf": 0.62}}, "Si_O_Si_bridges": 45, "oxygens_on_one_Si": 7, "O_O_bonds": 0}, "structure_from_the_learned_potentials": {"cell_angstrom": [10.5, 10.5, 30.0], "elements": "Si O O O O O O Si O Si O O Si O Si Si O O O O O O O Si O Si Si Si O Si O O Si O Si O O O Si Si O O O O O O Si Si O O O O O O Si Si O O O O O Si Si O O O O Si O Si O Si O Hf Hf O Hf Hf Hf O O Hf Hf O O Hf Hf O Hf O O O O O O O Hf O Hf Hf O O O Hf O O O O O O Hf O O Hf O O O Hf O O O Hf O O O Hf O Hf O O O O O O O Hf Hf O Hf Hf O O O O Ti O Ti O O O O O Ti O Ti Mo O O O O O O O O Ti Mo O Ti O O", "tags": "00010101010100010110011010101001110000010110100111100011001011001011111012222121222122121121212221111221221122111111122222211221112121211221211111111111111111111111111111", "positions_angstrom": [[4.192, 7.309, 6.588], [10.113, 2.678, 7.264], [5.676, 0.878, 5.466], [4.444, 4.72, 12.43], [7.445, 2.252, 6.972], [4.171, 7.237, 12.616], [2.158, 2.069, 6.743], [4.563, 8.971, 12.157], [2.629, 6.923, 6.361], [1.559, 2.596, 12.805], [1.363, 6.406, 8.689], [2.413, 5.938, 11.102], [7.486, 5.762, 8.923], [6.693, 7.176, 8.81], [5.198, 10.013, 6.285], [8.546, 0.276, 10.119], [8.448, 8.192, 6.722], [7.793, 5.472, 10.5], [5.472, 8.842, 13.598], [10.499, 6.681, 6.321], [5.989, 3.708, 5.598], [3.789, 2.94, 10.602], [0.846, 8.065, 10.658], [3.377, 1.341, 7.538], [9.755, 10.191, 11.049], [1.363, 6.176, 7.061], [10.194, 1.767, 14.812], [5.959, 2.256, 6.348], [5.005, 0.056, 11.852], [1.162, 3.162, 7.424], [6.44, 9.789, 7.307], [8.895, 5.324, 12.949], [1.155, 6.516, 10.278], [7.015, 0.456, 13.592], [8.837, 1.728, 7.569], [5.156, 6.067, 6.229], [8.263, 9.516, 9.125], [6.666, 4.734, 7.969], [5.213, 7.354, 9.426], [9.824, 4.336, 13.89], [4.788, 8.552, 5.682], [5.758, 2.461, 12.361], [4.828, 5.982, 10.204], [4.737, 2.256, 7.449], [7.371, 0.756, 11.07], [1.644, 3.34, 8.98], [6.424, 5.077, 6.374], [6.282, 0.925, 12.219], [0.245, 1.175, 19.944], [3.137, 2.64, 13.128], [0.786, 4.002, 13.218], [8.926, 6.031, 8.239], [8.643, 1.626, 9.177], [3.774, 10.405, 6.955], [4.327, 3.145, 12.133], [8.994, 6.038, 11.456], [4.245, 7.67, 8.186], [7.83, 5.786, 5.874], [5.0, 8.479, 10.592], [1.404, 4.589, 6.738], [0.408, 8.971, 13.117], [10.249, 8.756, 11.657], [8.938, 6.659, 6.729], [8.978, 0.225, 6.957], [9.188, 2.861, 14.126], [2.813, 1.052, 9.036], [10.392, 5.618, 10.772], [2.416, 2.332, 9.993], [1.398, 2.143, 11.248], [3.957, 5.996, 11.587], [9.003, 7.649, 11.708], [8.029, 9.513, 7.514], [0.924, 8.285, 18.682], [9.487, 1.44, 24.107], [4.239, 9.273, 23.006], [0.741, 7.834, 24.53], [5.988, 1.438, 24.108], [9.909, 5.018, 17.543], [9.487, 6.689, 24.106], [8.757, 8.964, 17.899], [2.489, 8.157, 22.714], [7.737, 9.276, 23.009], [2.489, 6.686, 24.103], [4.456, 1.016, 20.357], [0.735, 5.394, 24.473], [0.738, 4.023, 23.004], [9.447, 2.674, 20.262], [7.733, 5.396, 24.479], [2.36, 0.743, 20.431], [1.046, 9.544, 20.87], [7.739, 2.588, 24.533], [5.299, 1.051, 17.933], [5.989, 2.909, 22.718], [0.208, 0.012, 17.488], [7.74, 7.838, 24.534], [4.238, 7.835, 24.532], [7.737, 4.026, 23.007], [9.56, 0.348, 15.061], [1.875, 8.972, 16.927], [6.216, 1.943, 20.664], [6.294, 8.9, 19.194], [2.488, 2.906, 22.712], [4.236, 2.585, 24.532], [4.675, 9.842, 18.916], [7.733, 0.147, 24.482], [9.476, 0.187, 22.522], [9.704, 5.175, 15.307], [7.45, 6.432, 20.595], [0.741, 2.585, 24.531], [2.484, 0.182, 22.521], [2.35, 4.362, 19.771], [3.993, 4.4, 18.24], [3.527, 8.161, 18.114], [1.671, 1.559, 17.261], [3.741, 9.201, 20.696], [0.254, 8.33, 15.989], [1.26, 4.957, 18.182], [0.739, 9.273, 23.005], [9.487, 8.161, 22.718], [5.984, 0.186, 22.522], [0.735, 0.144, 24.475], [4.238, 4.024, 23.005], [2.485, 5.432, 22.52], [7.964, 1.202, 20.266], [2.35, 2.422, 19.182], [5.988, 6.686, 24.106], [5.982, 5.435, 22.52], [6.013, 5.038, 20.261], [8.275, 8.238, 15.016], [8.888, 8.452, 20.343], [4.239, 0.144, 24.477], [5.461, 8.546, 16.026], [5.989, 8.159, 22.718], [5.988, 3.335, 16.313], [9.476, 5.436, 22.521], [7.635, 7.492, 18.779], [10.102, 9.763, 19.299], [9.488, 2.91, 22.718], [2.488, 1.437, 24.105], [2.24, 7.883, 20.147], [4.238, 5.393, 24.476], [4.89, 0.711, 15.279], [4.321, 4.037, 20.948], [0.628, 3.847, 20.866], [1.922, 9.569, 14.001], [6.347, 6.303, 14.675], [4.184, 6.259, 17.893], [3.292, 6.221, 19.754], [2.776, 8.328, 15.046], [6.034, 3.239, 19.134], [9.463, 6.17, 19.138], [9.295, 3.429, 18.478], [4.808, 7.369, 14.812], [2.58, 10.483, 18.534], [9.49, 6.733, 20.882], [4.909, 2.79, 17.47], [5.902, 6.22, 18.564], [7.587, 3.752, 20.952], [8.16, 6.315, 17.012], [2.091, 0.158, 15.795], [3.016, 9.484, 12.627], [3.346, 2.49, 16.616], [0.896, 1.42, 13.708], [0.346, 2.524, 16.11], [9.293, 9.41, 16.144], [6.163, 10.136, 15.061], [7.376, 10.447, 16.273], [8.052, 6.499, 15.19], [0.759, 6.844, 21.034], [4.032, 6.238, 16.136]]}, "structure_after_r2SCAN": {"cell_angstrom": [10.5, 10.5, 30.0], "elements": "Si O O O O O O Si O Si O O Si O Si Si O O O O O O O Si O Si Si Si O Si O O Si O Si O O O Si Si O O O O O O Si Si O O O O O O Si Si O O O O O Si Si O O O O Si O Si O Si O Hf Hf O Hf Hf Hf O O Hf Hf O O Hf Hf O Hf O O O O O O O Hf O Hf Hf O O O Hf O O O O O O Hf O O Hf O O O Hf O O O Hf O O O Hf O Hf O O O O O O O Hf Hf O Hf Hf O O O O Ti O Ti O O O O O Ti O Ti Mo O O O O O O O O Ti Mo O Ti O O", "tags": "00010101010100010110011010101001110000010110100111100011001011001011111012222121222122121121212221111221221122111111122222211221112121211221211111111111111111111111111111", "positions_angstrom": [[4.192, 7.309, 6.588], [10.113, 2.678, 7.264], [5.676, 0.878, 5.466], [4.315, 4.674, 12.437], [7.445, 2.252, 6.972], [4.11, 7.188, 12.526], [2.158, 2.069, 6.743], [4.522, 8.977, 12.074], [2.629, 6.923, 6.361], [1.532, 2.374, 12.752], [1.363, 6.406, 8.689], [2.344, 5.888, 11.085], [7.486, 5.762, 8.923], [6.693, 7.176, 8.81], [5.198, 10.013, 6.285], [8.514, 0.279, 10.128], [8.448, 8.192, 6.722], [7.736, 5.389, 10.477], [5.386, 8.769, 13.52], [10.499, 6.681, 6.321], [5.989, 3.708, 5.598], [3.749, 2.935, 10.607], [0.74, 8.006, 10.566], [3.377, 1.341, 7.538], [9.703, 10.145, 11.057], [1.363, 6.176, 7.061], [9.985, 1.37, 14.536], [5.959, 2.256, 6.348], [4.951, 0.072, 11.815], [1.162, 3.162, 7.424], [6.44, 9.789, 7.307], [8.827, 5.127, 12.854], [1.095, 6.458, 10.253], [6.784, 0.431, 13.678], [8.837, 1.728, 7.569], [5.156, 6.067, 6.229], [8.263, 9.516, 9.125], [6.666, 4.734, 7.969], [5.213, 7.354, 9.426], [9.727, 4.007, 13.697], [4.788, 8.552, 5.682], [5.729, 2.468, 12.357], [4.792, 5.974, 10.182], [4.737, 2.256, 7.449], [7.373, 0.742, 11.136], [1.644, 3.34, 8.98], [6.424, 5.077, 6.374], [6.224, 0.921, 12.234], [-0.179, 0.448, 19.595], [3.102, 2.482, 13.108], [0.729, 3.764, 13.127], [8.926, 6.031, 8.239], [8.643, 1.626, 9.177], [3.774, 10.405, 6.955], [4.269, 3.096, 12.142], [8.949, 5.935, 11.407], [4.245, 7.67, 8.186], [7.83, 5.786, 5.874], [5.035, 8.489, 10.565], [1.404, 4.589, 6.738], [0.331, 8.789, 13.018], [10.148, 8.666, 11.568], [8.938, 6.659, 6.729], [8.978, 0.225, 6.957], [9.082, 2.511, 13.764], [2.813, 1.052, 9.036], [10.351, 5.527, 10.737], [2.401, 2.311, 9.974], [1.381, 1.99, 11.188], [3.888, 5.927, 11.532], [8.92, 7.544, 11.65], [8.029, 9.513, 7.514], [0.597, 7.6, 18.275], [9.033, 0.559, 23.708], [3.785, 8.392, 22.607], [0.286, 6.953, 24.132], [5.534, 0.557, 23.709], [9.571, 4.294, 17.228], [9.033, 5.808, 23.707], [8.47, 8.258, 17.501], [2.035, 7.275, 22.315], [7.283, 8.395, 22.61], [2.034, 5.805, 23.704], [3.952, 0.252, 20.208], [0.28, 4.512, 24.074], [0.284, 3.141, 22.606], [8.954, 1.926, 19.896], [7.279, 4.515, 24.081], [1.928, 0.074, 20.164], [0.65, 8.741, 20.495], [7.285, 1.707, 24.134], [5.038, 0.58, 18.039], [5.534, 2.027, 22.319], [-0.132, -0.597, 17.175], [7.285, 6.956, 24.135], [3.783, 6.953, 24.133], [7.282, 3.145, 22.608], [9.37, -0.07, 14.702], [1.61, 8.423, 16.633], [5.682, 1.352, 19.962], [5.973, 8.278, 18.868], [2.034, 2.025, 22.314], [3.782, 1.704, 24.133], [4.309, 9.155, 18.713], [7.279, -0.734, 24.083], [9.022, -0.694, 22.123], [9.553, 4.718, 15.142], [7.038, 5.746, 20.251], [0.286, 1.703, 24.132], [2.029, -0.699, 22.122], [1.936, 3.73, 19.57], [3.577, 3.801, 17.824], [3.172, 7.495, 17.845], [1.24, 1.024, 17.126], [3.411, 8.343, 20.39], [0.048, 7.836, 15.605], [0.891, 4.307, 17.954], [0.284, 8.391, 22.606], [9.032, 7.28, 22.319], [5.529, -0.696, 22.123], [0.28, -0.738, 24.076], [3.784, 3.142, 22.606], [2.03, 4.551, 22.121], [7.468, 0.542, 19.841], [1.944, 1.794, 18.971], [5.534, 5.805, 23.708], [5.528, 4.554, 22.121], [5.527, 4.461, 19.909], [8.048, 7.816, 14.746], [8.535, 7.697, 19.96], [3.784, -0.738, 24.078], [5.265, 8.286, 15.876], [5.535, 7.278, 22.319], [5.498, 2.954, 15.885], [9.021, 4.555, 22.122], [7.28, 6.837, 18.391], [9.736, 9.017, 18.951], [9.033, 2.029, 22.319], [2.034, 0.556, 23.706], [1.871, 7.127, 19.776], [3.783, 4.511, 24.077], [4.755, 0.51, 15.52], [3.95, 3.15, 20.525], [0.172, 3.086, 20.521], [1.845, 9.368, 13.831], [6.124, 6.048, 14.304], [3.831, 5.621, 17.509], [3.081, 5.504, 19.545], [2.66, 8.014, 14.788], [5.702, 2.853, 18.582], [9.014, 5.442, 18.766], [8.917, 2.696, 18.126], [4.621, 7.127, 14.562], [2.233, 9.851, 18.264], [9.072, 5.945, 20.515], [4.544, 2.221, 17.05], [5.517, 5.642, 18.19], [7.102, 3.037, 20.543], [7.784, 5.704, 16.629], [1.812, -0.291, 15.623], [2.95, 9.414, 12.45], [2.892, 1.937, 16.399], [0.851, 1.156, 13.589], [-0.02, 2.066, 15.937], [9.123, 8.943, 15.817], [5.992, 9.915, 15.06], [7.303, 10.096, 16.171], [7.824, 6.071, 14.852], [0.376, 5.98, 20.556], [3.862, 5.862, 15.758]]}, "run_times": ["melt and quench of 2 cells with the learned potential PET-MAD, 64 runs (170 atoms): 2,052 to 5,872 s each on 4 vCPUs (AMD EPYC, Intel Xeon).", "r²SCAN relaxation, 127 runs (170 atoms): 117 to 719 s each on 16 vCPUs (AMD EPYC, Intel Xeon).", "HSE06 single point, 4 runs (170 atoms): 478 to 1,026 s each on 16 vCPUs (AMD EPYC, Intel Xeon)."]}